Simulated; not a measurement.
{"step": "CCHC(C)CHCHCC* → CCHCHC(C)CHC* + C*", "face": "Ru(0001)", "about": "Part of a network of reactions for the thermal atomic layer deposition of Ru on itself. The slab was cut from the crystal at rev-vdW-DF2's lattice (a = 2.711, c = 4.276 Å), and is 6.4 Å thick, with its lowest 50% of atoms held. In rev-vdW-DF2's tests of this slab with Cl, CO and an adatom, a finer k-mesh than the energies' moved an energy of adsorption by up to 0.01 eV (0.5%), a wider cell (where the site was the same) by 0.01 eV (0.6%), and more held layers by 0.07 eV (3.3%), where the percentages are of those energies' mean size.", "method": "Plane-wave PAW DFT in our DFT code. rev-vdW-DF2 made the structures and vibrations, from starts that learned potentials proposed, and r²SCAN+rVV10, optB88-vdW and RPBE are single points on those structures. optB88-vdW is close kin to rev-vdW-DF2, so their agreement shows little, and RPBE has no dispersion, so it binds large fragments too weakly. A star marks what is adsorbed. Each fragment is alone in its cell on a clean face, where a film that grows is crowded and rough. Energies are electronic, with no zero-point energy unless they say so. The slab is Ru64, with its lowest 32 atoms held, in a cell of 1.02 nm² by 25 Å, with a dipole correction. Its k-mesh is 2×2 shifted for structures and 3×3 shifted for energies, which are extrapolated from a Gaussian smearing of 0.2 eV. Each energy had a search for lower electronic states. rev-vdW-DF2's also tested for a magnet, and the other methods have spin only where it found one. Wavenumbers are with the slab held still, so by the reduced mass the stretch of a bond to one of its atoms is too low, by up to about half where that atom is much the lighter. Reactants and products are each at their lowest found, and apart, from runs that aren't among those timed here. Atoms count as bonded within 1.22 times the sum of their covalent radii plus 0.1 Å, and hollows of different stacking aren't told apart.", "search": "The learned potential PET-MAD began 18 scans and 40 guesses with the bonds half made, and refined the lowest, which it also tried at 24 other places. Another learned potential climbed from 32 copies of the lowest tops. DFT tried 3 of the lowest paths, and a lower one may exist. Moves between sites and conformers are taken to be faster than the step. One calculator jumped between all these structures, which is the likely cause of any warning on its trajectory's energy.", "known_errors": ["Against 15 barriers of small molecules on Ru, Rh, Ir and NiAl, derived from measurements (three are those of functionals that match molecular beams, one of them RPBE), the mean absolute error was 0.41 eV (46% of the mean size) in rev-vdW-DF2, 0.50 (55%) in r²SCAN+rVV10, 0.35 (39%) in optB88-vdW and 0.16 (18%) in RPBE. On average rev-vdW-DF2 put the 7 from the gas 0.56 eV (77%) too low, the 5 splittings on the surface 0.29 eV (31%) too low and the 3 recombinations 0.28 eV (22%) too high. In rev-vdW-DF2, 29 differences between them of over 0.2 eV (0.87 on average) were 58% off, and 86% had the right sign. So rev-vdW-DF2 missed our pass mark (0.2 eV and 25%, with differences under 50% off and 85% right in sign). RPBE met it. Trends between faces are barely tested. No measured case had a halogen, a precursor or a large ligand, or was on Mo or a silicide.", "A random 162 steps were searched again on PET-MAD alone, about three times as hard and from another seed. In rev-vdW-DF2 its top was over 0.1 eV lower (about 14% of a typical barrier) in 24, and that much higher in 11. Only 10 of the lower ones were converged saddles that lead to the products, and those were at most 0.5 eV lower.", "As a test of the program alone, VASP made r²SCAN+rVV10 single points on the same structures for 1099 steps of smaller fragments without spin. Its barriers differed from our DFT code's by a mean 0.004 eV (0.6% of their mean size), and by at most 0.03."], "outcome": "The top is a saddle that was converged on DFT's forces, with a negative curvature along its mode. DFT relaxations from its two sides gave the structures before and after it. Those could stop at 0.05 eV/Å, so either may be a shelf and no true minimum.", "top_above_the_reactants_eV": {"rev-vdW-DF2": 0.99, "r²SCAN+rVV10": 1.07, "optB88-vdW": 0.92, "RPBE": 0.77, "range": "0.30 eV, 32% of their mean size (0.15 eV without RPBE)"}, "reaction_energy_eV": {"rev-vdW-DF2": -0.6, "r²SCAN+rVV10": -0.67, "optB88-vdW": -0.55, "RPBE": -0.57, "range": "0.12 eV, 20% of their mean size (0.12 eV without RPBE)", "signs": "agree"}, "rates": {"about": "By transition-state theory, at kT/h over the highest in free energy of the top and the two sides, with no tunnelling, diffusion or count of equivalent paths. Where two fragments meet, a constant is per site, and is to be multiplied by both coverages. The adsorbate's atoms vibrate harmonically on a rigid slab, with imaginary modes and those under 50 cm⁻¹ raised to that, which understates the entropy of what is loosely bound.", "°C": [200, 300, 400], "forward": {"rev-vdW-DF2_zero_point_change_to_the_top_eV": -0.05, "rev-vdW-DF2_prefactor_over_the_top_at_300_°C_per_s": "1.1e+13", "log10_rate_constant_per_s": {"rev-vdW-DF2": [3.0, 4.8, 6.1], "r²SCAN+rVV10": [2.1, 4.1, 5.5], "optB88-vdW": [3.8, 5.5, 6.6], "RPBE": [5.4, 6.7, 7.7], "range": [3.3, 2.6, 2.2], "range_without_RPBE": [1.7, 1.4, 1.1]}}, "backward": {"rev-vdW-DF2_zero_point_change_to_the_top_eV": -0.01, "rev-vdW-DF2_prefactor_over_the_top_at_300_°C_per_s": "2.3e+13", "log10_rate_constant_per_s": {"rev-vdW-DF2": [-3.5, -0.5, 1.6], "r²SCAN+rVV10": [-5.2, -1.9, 0.4], "optB88-vdW": [-2.2, 0.6, 2.5], "RPBE": [-0.9, 1.6, 3.4], "range": [4.3, 3.5, 3.0], "range_without_RPBE": [3.0, 2.5, 2.1]}}}, "in_rev-vdW-DF2": {"apart": {"CCHC(C)CHCHCC*": "C to 3 Ru (×4); C to 1 Ru (×4)", "C*": "C to 3 Ru", "CCHCHC(C)CHC*": "C to 3 Ru (×3); C to 1 Ru (×4)"}, "along_the_path": {"before": {"eV_against_the_top_on_the_structures_mesh": -0.7, "parting_C1–C2_Å": 1.44, "bonded": "C to 3 Ru (×3); C to 2 Ru; C to 1 Ru (×2)"}, "top": {"eV_against_the_top_on_the_structures_mesh": 0.0, "parting_C1–C2_Å": 1.99, "bonded": "C to 3 Ru (×3); C to 2 Ru; C to 1 Ru (×2)"}, "after": {"eV_against_the_top_on_the_structures_mesh": -1.12, "parting_C1–C2_Å": 2.9, "bonded": "C to 3 Ru (×4); C to 1 Ru (×2)"}}, "at_the_top": {"bonds_to_the_slab_Å": {"C1–Ru(s)": [1.95, 1.98, 2.0], "C2–Ru(s)": [1.98, 2.04], "C7–Ru(s)": [2.4], "C8–Ru(s)": [1.97, 1.98, 2.1], "C9–Ru(s)": [2.3], "C11–Ru(s)": [1.99, 2.03, 2.1]}, "own_bonds_Å": {"C2–C3": 1.43, "C3–C5": 1.38, "C5–C7": 1.45, "C7–C8": 1.44, "C7–C9": 1.45, "C9–C11": 1.44}, "bader_charge_e": -1.77, "bader_charges_e": {"C1": -0.59, "C2": -0.32, "C3": 0.02, "C5": -0.01, "C7": -0.01, "C8": -0.48, "C9": -0.06, "C11": -0.48}, "work_function_eV": {"clean": 5.3, "with_it": 4.59}, "d_band_centre_of_the_bonded_atoms_when_clean_eV": -1.46, "largest_move_of_a_slab_atom_Å": 0.15, "wavenumbers_cm-1": "399i 123 220 256 301 336 381 405 456 463 475 484 506 552 563 572 620 719 778 851 899 953 1101 1140 1148 1171 1249 1320 1379 1431 3017 3047 3066", "structure_Å": "C1 0.00 0.00 1.17; C2 -1.29 1.46 1.57; C3 -1.50 1.95 2.89; H4 -0.74 1.77 3.65; C5 -2.56 2.78 3.20; H6 -2.53 3.32 4.15; C7 -3.70 3.04 2.34; C8 -3.98 2.15 1.25; C9 -4.41 4.31 2.32; H10 -4.03 5.10 2.98; C11 -5.41 4.64 1.35; Ru(s) -1.35 -0.88 0.07; Ru(s) 1.47 -0.83 0.12; Ru(s) 0.10 1.64 0.08; Ru(s) -2.56 1.47 0.06; Ru(s) -3.88 3.93 0.12; Ru(s) -5.40 1.47 0.06; Ru(s) -5.33 6.23 0.10; Ru(s) -6.74 3.85 0.09"}}, "run_times": ["a search for a fragment's poses with the learned potential PET-MAD (75 atoms): 595 s on 16 vCPUs (AMD EPYC).", "a search for a step's saddles with the learned potential PET-MAD (75 atoms): 800 s on 16 vCPUs (AMD EPYC).", "rev-vdW-DF2 search for a saddle and its ends in our DFT code, with the learned potential PET-MAD choosing the steps (75 atoms): 734 s on 16 vCPUs (AMD EPYC).", "rev-vdW-DF2 relaxation of a slab in our DFT code (64 atoms): 29 s on 16 vCPUs (AMD EPYC).", "rev-vdW-DF2 single point on a slab in our DFT code, with a search for lower electronic states, 3 runs (64 to 75 atoms): 18 to 433 s each on 16 vCPUs (AMD EPYC).", "r²SCAN+rVV10 single point on a slab in our DFT code, with a search for lower electronic states, 2 runs (64 to 75 atoms): 115 to 223 s each on 16 vCPUs (AMD EPYC).", "optB88-vdW single point on a slab in our DFT code, with a search for lower electronic states, 2 runs (64 to 75 atoms): 35 to 87 s each on 16 vCPUs (AMD EPYC).", "RPBE single point on a slab in our DFT code, with a search for lower electronic states, 2 runs (64 to 75 atoms): 31 to 57 s each on 16 vCPUs (AMD EPYC).", "searches for saddles and their ends with a learned potential, and not DFT (75 atoms): 18 s on one shared H100.", "rev-vdW-DF2 force constants of an adsorbate by finite differences in our DFT code, 2 runs (75 atoms): 655 to 667 s each on 16 vCPUs (AMD EPYC)."]}